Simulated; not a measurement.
{"formula": "V6WRe", "space_group": "P4/mmm", "property": "electric field gradients and quadrupole couplings", "method": {"name": "r²SCAN", "program": "dft", "known_error": "In our tests on 74 crystals, none a known magnet or with a U, 83 quadrupole couplings lay typically 10% from the measured ones, but small ones can be far off, and in four salts with nearly degenerate d orbitals Fe's Mössbauer splittings were mostly 1.6 to 3 times too large."}, "notes": ["Spin–orbit coupling is left out, which can move the gradients at and beside W and Re. In our tests it moved some heavy elements' by next to nothing, and Bi's in Bi₂Se₃ by over half.", "The gradients are those of the magnetic state, whose order, uneven filling of the orbitals or slight distortion can give a site a gradient or an asymmetry that the structure's symmetry forbids."], "caution": "Some of these results are doubtful; see the notes after them.", "structure": {"cell": {"a": 4.262, "c": 6.027}, "sites": [["V", "1a", 0, 0, 0], ["V", "1d", 0.5, 0.5, 0.5], ["V", "4i", 0, 0.5, 0.2472], ["W", "1b", 0, 0, 0.5], ["Re", "1c", 0.5, 0.5, 0]], "relaxed_in": "r²SCAN", "starting_structure": "a calculated one from the Open Quantum Materials Database"}, "values": {"sites": null}, "ground_state": {"method": "r²SCAN", "program": "dft", "energy_above_hull_meV_per_atom": 9, "magnetic_order": "antiferromagnetic"}, "notes_on_the_results": {"notes": ["The gradients are for atoms at rest. Vzz is the tensor's principal value of largest size, in 10²¹ V/m², and η its asymmetry. C_Q is the size of eQVzz/h, for ¹⁸⁷Re, which has spin 5/2 and Q = +1940 mb (Stone, IAEA, INDC(NDS)-0833, 2021). A site's number counts its element's sites in the structure's order. None is given as a value, since a gradient at Re didn't settle.", "The gradient at Re didn't settle, since its Vzz of about −0.34 changes by 0.71 on a coarser mesh of k-points.", "Vzz at other sites: V1 −0.42, V2 +0.54, V3 +0.48 (with η = 0.89, so of unsure sign), W +0.43. Vzz at W is unsure, since it changes much with the k-points.", "At another element's site that isn't called unsure, a coarser mesh of k-points may change the gradient by up to a quarter, or by 0.04 × 10²¹ V/m² where it is small.", "The remaining notes are on the crystal's structure and ground state.", "Only some starts reach its moments, and DFT often gives such a metal moments that the real one lacks, so this one's may not be real."]}, "run_times": {"this_property": ["r²SCAN single point with electric field gradients, 2 runs (16 atoms, spin-polarised, 800 eV cutoff): 1.7 min (384 k-points) and 3.0 min (864 k-points) on 16 vCPUs (Intel Xeon)."]}}